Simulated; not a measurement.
{"formula": "Ba5PtN", "space_group": "C2/c", "property": "electric field gradients and quadrupole couplings", "method": {"name": "r²SCAN", "program": "dft", "known_error": "In our tests on 74 crystals, none a known magnet or with a U, 83 quadrupole couplings lay typically 10% from the measured ones, but small ones can be far off, and in four salts with nearly degenerate d orbitals Fe's Mössbauer splittings were mostly 1.6 to 3 times too large."}, "notes": ["The gradients are for atoms at rest. Vzz is the tensor's principal value of largest size. A coupling is the size of eQVzz/h, for the isotope's tabulated quadrupole moment Q (Stone, IAEA, INDC(NDS)-0833, 2021). A site's number counts its element's sites in the structure's order.", "Spin–orbit coupling is left out, which can move the gradients at and beside Pt. In our tests it moved some heavy elements' by next to nothing, and Bi's in Bi₂Se₃ by over half.", "The gradients are those of the magnetic state, whose order, uneven filling of the orbitals or slight distortion can give a site a gradient or an asymmetry that the structure's symmetry forbids. Where it makes a site's atoms differ, the largest is given. An NQR line leaves out the hyperfine field of that order, which would split it.", "The remaining notes are on the crystal's structure and ground state.", "r²SCAN can give a metal moments that are too large, or that the real one lacks, and can choose the wrong order."], "caution": "Some of these results are doubtful; see the notes after them.", "structure": {"cell": {"a": 11.915, "b": 11.62, "c": 11.854, "beta": 120}, "sites": [["Ba", "4e", 0, 0.6683, 0.25], ["Ba", "8f", 0.0957, 0.2705, 0.1553], ["Ba", "8f", 0.1757, 0.0204, 0.4258], ["Pt", "4c", 0.25, 0.25, 0], ["N", "4e", 0, 0.136, 0.25]], "relaxed_in": "r²SCAN", "starting_structure": "a calculated one from the Alexandria database"}, "values": {"sites": {"Ba1": {"Vzz_1e21_V_per_m2": -6.87, "asymmetry": 0.16, "isotope": "137Ba", "quadrupole_coupling_size_MHz": 39.2, "highest_NQR_line_MHz": 19.7}, "Ba2": {"Vzz_1e21_V_per_m2": -17.6, "asymmetry": 0.12, "isotope": "137Ba", "quadrupole_coupling_size_MHz": 100, "highest_NQR_line_MHz": 50.2}, "Ba3": {"Vzz_1e21_V_per_m2": -20.6, "asymmetry": 0.26, "isotope": "137Ba", "quadrupole_coupling_size_MHz": 118, "highest_NQR_line_MHz": 59.4}, "Pt": {"Vzz_1e21_V_per_m2": null}, "N": {"Vzz_1e21_V_per_m2": 0.65, "asymmetry": 0.56, "Vzz_axis": "at 84° to its shortest bond (to Ba)", "isotope": "14N", "quadrupole_coupling_size_MHz": 0.323, "highest_NQR_line_MHz": 0.288}}}, "ground_state": {"method": "r²SCAN", "program": "dft", "energy_above_hull_meV_per_atom": 77, "magnetic_order": "ferromagnetic", "kind_of_order_is_decided_in_this_method": false}, "notes_on_the_results": {"notes": ["In 10²¹ V/m², Vzz comes out as −12.3 (asymmetry 0.62) at Pt. That isn't given as a value, since it's what is left of large parts that cancel, on which our codes have disagreed.", "By Löwdin's projections, N's p orbital along the axis of Vzz holds 1.37 electrons, and the two across it 1.38 each on average. These counts move charge from anions to cations, so they compare only between sites with like neighbours, and to about 0.03 electron. In our tests an imbalance of under 0.2 electron followed the gradient poorly.", "At Ba1, Ba2 and Ba3, a coarser mesh of k-points may change the gradient by up to a quarter, or by 0.04 × 10²¹ V/m² where it is small.", "The remaining notes are on the crystal's structure and ground state.", "The magnetic order is undecided, since no order with opposed spins was tried."]}, "run_times": {"this_property": ["r²SCAN single point with electric field gradients, with its SCF unconverged (14 atoms, 256 k-points, spin-polarised): 4.5 min on 16 vCPUs (AMD EPYC).", "r²SCAN single point with electric field gradients (14 atoms, 256 k-points, spin-polarised): 12 min on 32 vCPUs (Intel Xeon).", "r²SCAN single point with electric field gradients (14 atoms, 147 k-points, spin-polarised): 26 min on 16 vCPUs (Intel Xeon).", "r²SCAN single point (14 atoms, 147 k-points, spin-polarised): 29 min on 16 vCPUs (Intel Xeon).", "Together these used 22 vCPU-hours."]}}